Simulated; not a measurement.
{"formula": "Li3TbSc2Se6", "space_group": "C2/m", "property": "band gap", "method": {"name": "HSE06, without phonons or spin–orbit coupling", "program": "our DFT code", "known_error": "In our tests on six semiconductors with 4f electrons in the core, HSE06's gap was narrower than the measured one, mostly an edge of absorption, by 0.35 eV on average and by up to 0.6."}, "notes": ["HSE06's band edges were sought on its k-mesh, at points where the ground state's bands lie at or near their edges, and where its own levels pointed to a narrower gap. So a place that symmetry doesn't fix is usually taken from those bands, and is only rough.", "Real 4f levels can lie within the gap, and absorb light below it.", "Coordinates of k are in the reciprocal axes of the conventional cell.", "The remaining notes are on the crystal's structure and ground state.", "Tb is calculated as trivalent, with its 4f electrons held in the core, so their moment and levels are left out. Its PAW file is pslibrary's, regenerated with an added f projector that was set by agreement with VASP."], "values": {"band_gap_eV": 2.15, "gap_type": "indirect", "valence_top_at": "Γ", "conduction_bottom_at": "zone-boundary point k = (0, 1, 0)", "least_direct_gap_eV": 2.74, "least_direct_gap_at": "near k = (0, 0.76, 0)"}, "structure": {"cell": {"a": 6.813, "b": 11.805, "c": 6.82, "beta": 109.45}, "sites": [["Li", "2a", 0, 0, 0], ["Li", "4g", 0, 0.3326, 0], ["Tb", "2d", 0, 0.5, 0.5], ["Sc", "4h", 0, 0.1668, 0.5], ["Se", "4i", 0.2353, 0, 0.7459], ["Se", "8j", 0.2453, 0.1733, 0.2559]], "relaxed_in": "r²SCAN", "starting_structure": "a calculated one from the Alexandria database"}, "ground_state": {"method": "r²SCAN", "program": "our DFT code", "energy_above_hull_meV_per_atom": 7, "band_gap_eV": 1.65, "magnetic_order_without_4f_moments": "none"}, "run_times": {"this_property": ["Our DFT code, HSE06 single point with band energies (12 atoms, 36 k-points, bands at 4 k-points): 2.1 min on 16 vCPUs (Intel Xeon)."]}}